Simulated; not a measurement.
{"formula": "Cd4SeS3", "space_group": "R3m", "property": "point defect", "of": {"defect": "interstitial H"}, "method": {"name": "r²SCAN+rVV10 supercell at one k-point, searched from several starting structures in PBEsol, corrected for its size, and set against HSE06's band edges", "program": "VASP 6.6.1, with our DFT code for the band edges and the permittivity, and pydefect 0.10.1 for the correction", "known_error": "Hydrogen's levels were 0.07 eV from measured ones on average in eight semiconductors; formation energies were 0.5 eV off for Schottky and Frenkel pairs, nearly all in halides, and a like calculation of neutral oxygen vacancies was 0.8 eV off."}, "notes": ["Charges from +1 to −1 were calculated, in a supercell of 56 atoms whose images lie 11.1 Å apart. There, at one mean-value k-point, away from Γ, VASP relaxed twelve defect structures with PBEsol, and then, with r²SCAN+rVV10, the best at each charge that the defect held. A relaxation stops, often at its first step in the second functional, once it is predicted to gain under 4 meV more in the first or 8 meV in the second, and that gain is counted. One that runs out of steps may have up to 50 meV left. The size correction (after Kumagai and Oba) uses a static permittivity of 9.2.", "H₂ is taken as no richer than at 1000 K and 1 bar, and all else is at 0 K. Steam and hydrogen's other gaseous compounds are counted only as solids at 0 K, so in a crystal that hydrogen reduces easily the true formation energy is higher.", "The remaining notes are on the crystal's structure and ground state.", "The gap in r²SCAN+rVV10 is typically 20 to 30% too narrow, by our tests."], "caution": "Some of these results are doubtful; see the notes after them.", "values": {"host_band_gap_eV": 1.71, "stable_charges": [1, -1], "further_charges_may_be_stable": true, "transition_levels": [{"charges": "+1/-1", "above_valence_band_eV": 1.6, "below_conduction_band_eV": 0.11}], "formation_energy_with_fermi_level_at_valence_band_top_eV": {"+1": 0.48, "-1": 3.68}, "formation_energy_with_fermi_level_in_mid_gap_eV": 1.34, "growth_for_these_energies": {"favours_the_defect": "most", "chemical_potentials_from_elements_at_0_K_eV": {"H": -0.71}, "in_equilibrium_with": ["H₂ gas at 1000 K and 1 bar"]}}, "structure": {"cell": {"a": 4.179, "c": 40.993}, "sites": [["Cd", "3a", 0, 0, 0], ["Cd", "3a", 0, 0, 0.2447], ["Cd", "3a", 0, 0, 0.4964], ["Cd", "3a", 0, 0, 0.7481], ["Se", "3a", 0, 0, 0.3091], ["S", "3a", 0, 0, 0.0617], ["S", "3a", 0, 0, 0.5582], ["S", "3a", 0, 0, 0.8099]], "relaxed_in": "r²SCAN+rVV10", "starting_structure": "a calculated one from the Alexandria database"}, "ground_state": {"method": "r²SCAN+rVV10", "program": "our DFT code", "energy_above_hull_meV_per_atom": 7, "magnetic_order": "none"}, "notes_on_the_results": {"notes": ["Aligned by the mean electrostatic potential, HSE06's valence-band top lies 0.31 eV below r²SCAN+rVV10's, and its conduction-band bottom 0.26 eV above r²SCAN+rVV10's, whose gap is 1.15 eV with the supercell's settings. Unless it is said below, a deep level stays put while those edges move, so its depth changes by that edge's shift.", "The level (+1/−1) takes more than one electron at once, but there the charge 0 lies 0.09 eV higher by a hydrogen-like estimate, so near that a negative U isn't shown.", "At a charge of +1, it has 1 S at 1.33 Å. At a charge of −1, it has 4 Cd at 2.11 to 2.42 Å.", "The level (+1/−1) lies so near the conduction-band bottom that the charge −1 may not be stable. Only its likeliest places were calculated, so a lower one may have been missed. Only the nearest neighbours are listed, so longer bonds may be left out.", "The remaining notes are on the crystal's structure and ground state.", "Another structure of this formula, one from Alexandria in space group Pmn2_1, lies 5 meV per atom below the crystal."]}, "run_times": {"this_property": ["Our DFT code, r²SCAN single point, 2 runs (8 atoms): 6 s (64 k-points) and 13 s (196 k-points) on 4 vCPUs (AMD EPYC).", "Our DFT code, r²SCAN single point with band energies, 3 runs (8 atoms): from 8 s (64 k-points, bands at 7 k-points) to 15 s (64 k-points, bands at 41 k-points) on 4 vCPUs (AMD EPYC), summing to 33 s.", "Our DFT code, HSE06 single point (8 atoms, 100 k-points): 40 s on 16 vCPUs (AMD EPYC).", "Our DFT code, r²SCAN DFPT Γ-point phonons, permittivity and Born charges with their ground state (8 atoms, 128 k-points, 432-point k-mesh for the density and further k-points of its own for the field's response): 83 s on 16 vCPUs (AMD EPYC).", "pydefect, finite-size charge corrections, 12 runs: 2 to 3 s each on 4 vCPUs (AMD EPYC), summing to 25 s.", "Its runs, timed or not, include those on the perfect crystal, and any on an element, but not those behind its hull of competing phases."]}}